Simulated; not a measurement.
{"formula": "Tl4CeSe4", "space_group": "C2/m", "property": "Bader charges", "method": {"name": "r²SCAN+rVV10, with Bader's analysis of the density", "program": "our DFT code", "known_error": "In our tests on over 100 crystals, our DFT code's and VASP's mean charges of an element differed by 0.01 e in the median, and by about 0.3 e at most, in perchlorates, where our DFT code's match a calculation with all the electrons."}, "notes": ["Sites are numbered by element in the order of the structure's list, and are given only where an element's atoms differ by 0.05 e or more.", "A Bader charge is not an oxidation state: in a salt it's usually smaller, and in an alloy it also counts how the atoms share the space.", "Our own script averages the atoms' charges, and gives any maximum of the density on a bond between two like atoms of a non-metal or metalloid to those atoms.", "The values leave out spin–orbit coupling.", "The remaining notes are on the crystal's structure and ground state.", "r²SCAN leaves the 4f electron of trivalent Ce at the Fermi level, which can make an insulator a metal. A partly filled 4f shell has several states in r²SCAN, and a calculation can end in one that is up to 0.1 eV per atom above the lowest.", "Without spin–orbit coupling, a narrow gap in r²SCAN+rVV10 of a compound of Sb, Te, Hg or Tl can be too wide as well as too narrow.", "With spin–orbit coupling a gap in r²SCAN+rVV10 is usually too narrow, so it needn't be nearer the real one than the gap without."], "caution": "The crystal's structure or ground state is in some doubt; see the notes after the results.", "structure": {"cell": {"a": 14, "b": 4.288, "c": 10.577, "beta": 120.67}, "sites": [["Tl", "4i", 0.1868, 0, 0.7584], ["Tl", "4i", 0.4196, 0, 0.5984], ["Ce", "2a", 0, 0, 0], ["Se", "4i", 0.1731, 0, 0.2971], ["Se", "4i", 0.3913, 0, 0.0599]], "relaxed_in": "r²SCAN+rVV10", "starting_structure": "a calculated one from the Alexandria database"}, "values": {"mean_charges_e": {"Tl": 0.49, "Ce": 1.83, "Se": -0.95}, "charges_of_unlike_sites_e": {"Se1": -0.92, "Se2": -0.97}, "mean_basin_volumes_Å3": {"Tl": 31.3, "Ce": 19.7, "Se": 32.1}}, "ground_state": {"method": "r²SCAN+rVV10", "program": "our DFT code", "energy_above_hull_meV_per_atom": 0, "magnetic_order": "none"}, "notes_on_the_results": {"notes": ["The remaining notes are on the crystal's structure and ground state.", "Its Ce comes out tetravalent, with no moment, which is doubtful in a compound without N, O, F or Cl: in our tests Ce was trivalent in all 30 such compounds that had a gap and a measured structure, though most of their formulas ask for that. So the real crystal, if it exists, may have moments on Ce, and then a narrower gap or none, whatever the method's usual error."]}, "run_times": {"this_property": ["Our DFT code, r²SCAN+rVV10 single point with Bader charges (9 atoms, 144 k-points): 53 s on 4 vCPUs (Intel Xeon)."]}}